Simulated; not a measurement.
{"formula": "RhSbS3", "space_group": "Pnma", "property": "point defect", "of": {"defect": "F on S's site", "site": ["S", "4c", 0.1745, 0.25, 0.4948]}, "method": {"name": "HSE06 supercell at one k-point, with the atoms held where r²SCAN left them after a search in PBEsol, and corrected for its size", "program": "VASP 6.6.1, with our DFT code for the band gap and the permittivities, our DFT code for the step to the valence-band top, and pydefect 0.10.1 for the correction", "known_error": "Twenty donors' levels were 0.13 eV from measured ones on average, but the eight deeper than 0.1 eV were 0.3 off and the worst 1.2. Any check of this hybrid's levels against measurement, here or in the notes, used r²SCAN's step from the supercell's highest filled level to the valence-band top. None was repeated with the hybrid's own step, which is used here. That step is calculated in our DFT code, and is taken to be the same in VASP."}, "notes": ["Only the nearest neighbours are listed, so longer bonds may be left out."], "caution": "Some of these results are doubtful; see the notes after them.", "values": {"host_band_gap_eV": 1.24, "stable_charges": [1, -1, -2], "transition_levels": [{"charges": "+1/-1", "above_valence_band_eV": 0.89, "below_conduction_band_eV": 0.35}, {"charges": "-1/-2", "above_valence_band_eV": 0.96, "below_conduction_band_eV": 0.28}]}, "structure": {"cell": {"a": 8.754, "b": 3.666, "c": 12.498}, "sites": [["Rh", "4c", 0.1637, 0.25, 0.048], ["Sb", "4c", 0.0108, 0.25, 0.6697], ["S", "4c", 0.1745, 0.25, 0.4948], ["S", "4c", 0.2989, 0.25, 0.2109], ["S", "4c", 0.4952, 0.25, 0.6014]], "relaxed_in": "r²SCAN", "starting_structure": "a calculated one from the Alexandria database"}, "ground_state": {"method": "r²SCAN", "program": "our DFT code", "energy_above_hull_meV_per_atom": 12, "magnetic_order": "none"}, "notes_on_the_results": {"notes": ["Charges from +1 to −3 were calculated, in a supercell of 60 atoms whose images lie 9.5 Å apart. There, at one mean-value k-point, away from Γ, VASP relaxed 22 defect structures with PBEsol, and then, with r²SCAN, the best at each charge that the defect held. A relaxation stops, often at its first step in the second functional, once it is predicted to gain under 4 meV more in the first or 8 meV in the second, and that gain is counted. One that runs out of steps may have up to 50 meV left. The size correction (after Kumagai and Oba) uses a static permittivity of 17 to 46 by axis. Of three sites it is on the one that is lowest at a charge of +1, by 0.05 and 0.33 eV in PBEsol. Its other charges were started only there, and on another site its levels may differ.", "VASP then ran HSE06 on four of the defect's structures and on the perfect cell, with the atoms held. Those are the states that were stable in r²SCAN or might become so, and the hybrid hasn't tested any other charge. The valence-band top is the perfect cell's highest level, moved by HSE06's own step from its k-point to the true top, and the gap of 1.2 eV is HSE06's by our DFT code. These values leave out spin–orbit coupling, which hardly changes the ground state's gap. The step from the perfect cell's highest filled level to the valence-band top is 0.38 eV, by two HSE06 runs in our DFT code on r²SCAN's structures: the perfect supercell at its one k-point, and the crystal's own cell on a k-mesh. Having only one k-point shifts that level, usually downwards through the exact exchange, and counting the step from it cancels that error.", "As the Fermi level rises through the gap, the defect's charge goes from +1 to −1, then −2. (+1/−1) lies 0.89 eV above the valence-band top and 0.35 eV below the conduction-band bottom. It takes more than one electron at once (negative U), and there the charge 0 lies 0.27 eV higher. (−1/−2) lies 0.96 eV above the valence-band top and 0.28 eV below the conduction-band bottom.", "Counting from the valence-band top, the study from r²SCAN's energies, in the same gap, has (+1/−1) at 0.87 eV; (−1/−2) at 0.98 eV.", "At a charge of +1, it has 2 Rh at 2.32 Å and 1 Sb at 2.46 Å, where S had 2 Rh at 2.41 Å and 1 Sb at 2.61 Å, and lies 0.3 Å off the site. At a charge of −1, it has 3 Sb at 2.28 to 2.48 Å, where S had 2 Rh at 2.41 Å and 1 Sb at 2.61 Å (of which 2 Rh are now 3.43 Å away), and lies 1.4 Å off the site, and one Sb atom has moved 1.2 Å towards the defect's site. At a charge of −2, with one unpaired electron and 58% of the atoms' spin on two Rh, it has 3 Sb at 2.28 to 2.39 Å, where S had 2 Rh at 2.41 Å and 1 Sb at 2.61 Å (of which 2 Rh are now 3.47 Å away), and lies 1.5 Å off the site, and one Sb atom has moved 1.4 Å towards the defect's site.", "That near the conduction-band bottom, and at so high a charge, (−1/−2) may not lie in the gap at all, given the error of the correction for the cell's size.", "The remaining notes are on the crystal's structure and ground state.", "Without spin–orbit coupling, a narrow gap in r²SCAN of a compound of Sb, Te, Hg or Tl can be too wide as well as too narrow."]}, "run_times": {"this_property": ["Our DFT code, r²SCAN single point (20 atoms, 30 k-points): 11 s on 4 vCPUs (Intel Xeon).", "Our DFT code, HSE06 single point with band energies (20 atoms, 48 k-points, bands at 6 k-points): 90 s on 32 vCPUs (AMD EPYC).", "Our DFT code, HSE06 single point (20 atoms, 48 k-points): 70 s on 32 vCPUs (AMD EPYC).", "Our DFT code, r²SCAN single point with band energies (20 atoms, 48 k-points, bands at 4 k-points): 37 s on 4 vCPUs (Intel Xeon).", "Our DFT code, r²SCAN DFPT Γ-point phonons, permittivity and Born charges with their ground state (20 atoms, 60 k-points, further k-points of its own for the field's response): 1.9 min on 16 vCPUs (AMD EPYC).", "pydefect, finite-size charge corrections, 26 runs: 2 to 3 s each on 4 vCPUs, summing to 57 s.", "Our DFT code, HSE06 single point of the perfect supercell for the step to the valence-band top (60 atoms, 1 k-point): 38 s on 16 vCPUs (Intel Xeon).", "Our DFT code, HSE06 single point with band edges for the step to the valence-band top (20 atoms, 42 k-points): 36 s on 16 vCPUs (Intel Xeon).", "Its runs, timed or not, include those on the perfect crystal, and the semilocal search for the defect's structures."]}}